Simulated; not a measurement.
{"formula": "CoAsS", "space_group": "P2_13", "property": "orbital make-up of the electronic states", "method": {"name": "r²SCAN, with Löwdin's projections of the states", "program": "our DFT code", "known_error": "In our tests on 61 crystals, our DFT code and VASP agreed within 0.05 eV on a centre and 1 point on a share nine times in ten, but another choice of orbitals often changes a share by 10 to 60% of itself, and typically moves a centre by 0.1 eV, or by 0.3 for an early metal's d and 0.7 for a metal's p."}, "notes": ["Our DFT code projects the states on free atoms' orbitals, made orthogonal by Löwdin's method, and our own script averages over energy, so counts and shares are approximate.", "A shell's centre is the mean energy of the middle 80% of its filled states, over all its element's atoms, and its marks are the means around their 10% and 90% points. Its count includes its share of the bonds, so a formally empty shell has one too.", "Energies are from the valence-band top, and states are counted down to −12 eV, or −17 for As 4s, As 4p and S 3p. A shell may have gaps between its marks, so its centre is a mean and needn't be a level. Weight in a distant band can pull a mark far out, and the centre too.", "The shares of the highest filled and the lowest empty state are means over any states that are degenerate with them. Those within 0.3 eV can differ, since a flatter band nearby can outweigh that state.", "The rest of the states lies in shells that aren't named, such as most elements' outer s, or in no orbital, as between the atoms. Most metals' empty p shells aren't projected on, so their neighbours' counts and shares take in part of that weight.", "The remaining notes are on the crystal's structure and ground state.", "A real form can lie above another if it is made at high pressure or temperature. DFT can also misrank two forms, as r²SCAN puts rutile above anatase, and hcp Co above bcc.", "The gap in r²SCAN is typically 20 to 30% too narrow, by our tests."], "caution": "The crystal's structure or ground state is in some doubt; see the notes after the results.", "values": {"filled_shells": {"Co 3d": {"electrons_per_atom": 7.9, "centre_eV": -1.41, "lower_mark_eV": -3.8, "upper_mark_eV": -0.6}, "As 4s": {"electrons_per_atom": 1.7, "centre_eV": -10.48, "lower_mark_eV": -14.0, "upper_mark_eV": -5.4}, "As 4p": {"electrons_per_atom": 3.3, "centre_eV": -3.33, "lower_mark_eV": -8.4, "upper_mark_eV": -0.7}, "S 3p": {"electrons_per_atom": 4.4, "centre_eV": -4.19, "lower_mark_eV": -7.4, "upper_mark_eV": -1.1}}, "shares_within_0.3_eV_of_the_valence_band_top_percent": {"Co 3d": 41, "As 4p": 28, "S 3p": 25, "As 4s": 1, "the rest": 6}, "shares_within_0.3_eV_of_the_conduction_band_bottom_percent": {"Co 3d": 65, "S 3p": 13, "As 4p": 9, "As 4s": 6, "the rest": 6}, "shares_of_the_highest_filled_state_percent": {"As 4p": 36, "S 3p": 34, "Co 3d": 24, "the rest": 6}, "shares_of_the_lowest_empty_state_percent": {"Co 3d": 75, "S 3p": 9, "As 4s": 6, "As 4p": 5, "the rest": 5}}, "structure": {"cell": {"a": 5.561}, "sites": [["Co", "4a", 0.0065, 0.0065, 0.0065], ["As", "4a", 0.3798, 0.3798, 0.3798], ["S", "4a", 0.6176, 0.6176, 0.6176]], "relaxed_in": "r²SCAN", "starting_structure": "a calculated one from the Materials Project"}, "ground_state": {"method": "r²SCAN", "program": "our DFT code", "energy_above_hull_meV_per_atom": 12, "magnetic_order": "none"}, "notes_on_the_results": {"notes": ["The remaining notes are on the crystal's structure and ground state.", "The crystal lies 12 meV per atom above another structure of this formula, one from the Materials Project in space group Pmn2_1."]}, "run_times": {"this_property": ["Our DFT code, r²SCAN single point with density of states (12 atoms, 5×5×5 k-mesh, 10×10×10 k-mesh for the density of states): 13 s on 16 vCPUs (AMD EPYC)."]}}